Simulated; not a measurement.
{"formula": "BaLaON", "space_group": "Pmc2_1", "property": "relaxed structure and formation energy", "method": {"name": "r²SCAN", "program": "dft", "known_error": "On compounds other than oxides and halides in our tests, it missed measured formation enthalpies by 0.06 eV per atom and volumes by 1.6% on average. Its competing phases and elements may have used any of our builds. Put on one zero, their energies agreed within 0.13 meV per atom in nine of ten, but about one magnetic run in fifty ended in another state."}, "notes": ["The hull is built from a list of measured and predicted phases of these elements, in the same method. Most of those were relaxed by a learned potential and then loosely by DFT, which in a few left the potential's cell as it was.", "Our list of phases has no other structure of this formula, so none was compared.", "The gap in r²SCAN is typically 20 to 30% too narrow, by our tests."], "structure": {"cell": {"a": 4.06, "b": 7.46, "c": 6.397}, "sites": [["Ba", "2a", 0, 0.161, 0], ["La", "2b", 0.5, 0.3432, 0.4904], ["O", "2b", 0.5, 0.3554, 0.1186], ["N", "2a", 0, 0.1962, 0.5776]], "relaxed_in": "r²SCAN", "before_relaxation": {"source": "a calculated one from the Open Quantum Materials Database", "space_group": "Pmc2_1", "cell": {"a": 4.061, "b": 7.342, "c": 6.486}, "sites": [["Ba", "2a", 0, 0.164, 0], ["La", "2b", 0.5, 0.3411, 0.4924], ["O", "2b", 0.5, 0.3588, 0.1288], ["N", "2a", 0, 0.1956, 0.5818]]}}, "values": {"formation_energy_eV_per_atom": -2.044, "energy_above_hull_meV_per_atom": 101, "cohesive_energy_eV_per_atom": 5.44, "band_gap_eV": 1.12, "gap_is_direct": false, "least_direct_gap_eV": 1.67, "density_g_per_cm3": 5.25, "volume_Å3_per_atom": 24.21, "magnetic_order": "none", "dimensions_of_bonding": 3, "is_polar": true, "nearest_neighbours_Å": {"La–N": 2.37, "La–O": 2.38, "Ba–O": 2.61}, "neighbours": {"Ba": "2 O at 2.61 Å and 2 N at 2.71 Å [BaO₂N₂ tetrahedron, angles 102 to 120°]", "La": "2 N at 2.37 Å and 2 O at 2.38 and 2.39 Å [LaN₂O₂ tetrahedron, angles 105 to 118°]", "O": "2 La at 2.38 and 2.39 Å and 2 Ba at 2.61 Å", "N": "2 La at 2.37 Å (118° apart) and 2 Ba at 2.71 Å"}, "shortest_distances_of_other_pairs_Å": {"La–La": 3.96, "Ba–La": 3.98}, "lowest_mixture_of_other_formulas": [{"formula": "BaO", "space_group": "Fm-3m", "share_of_atoms": 0.5, "formation_energy_eV_per_atom": -2.759, "structure_is_from": "the Materials Project"}, {"formula": "LaN", "space_group": "I4mm", "share_of_atoms": 0.5, "formation_energy_eV_per_atom": -1.531, "structure_is_from": "our own calculations"}], "energy_above_that_mixture_meV_per_atom": 101}, "notes_on_the_results": {"notes": ["DFT reaches this structure both by itself and after a learned potential has taken the relaxation's first steps. No distortion of lower symmetry was looked for, except any that an order of spins or orbitals brings, so the crystal may be unstable against one.", "Through its 2 O and 2 N, Ba shares corners with 4 Ba (Ba–N/O–Ba 95 to 102°) and 8 La. Through its 2 O and 2 N, La shares corners with 8 Ba and 4 La (La–O/N–La 112 to 118°).", "The formation energy is relative to bcc Ba, double hcp La, O₂ molecules and N₂ molecules.", "The LaN in the mixture lies 12 meV per atom below a measured form, which is in space group Fm-3m (COD 1537959).", "No moments survive from a start with parallel spins.", "The band gap is indirect, from the zone-boundary point k = (0.5, 0, 0) to Γ. The least direct gap lies at Γ. Here k is in the reciprocal axes of the conventional cell."]}, "run_times": {"relaxation_and_ground_state": ["The learned potential PET-MAD, first guess at the structure, which DFT may not use (8 atoms): 10 s on 4 vCPUs (Intel Xeon).", "r²SCAN single point, 3 runs (8 atoms): from 17 s (48 k-points, spin-polarised) to 25 s (200 k-points) on 4 vCPUs (Intel Xeon), summing to 59 s.", "r²SCAN relaxation, 3 runs (8 atoms): from 15 s (54 k-points, 2 steps) to 29 s (48 k-points, 8 steps) on 4 vCPUs (Intel Xeon), summing to 61 s.", "r²SCAN single point with band energies, 2 runs (8 atoms, 54 k-points): 16 s (bands at 18 k-points) and 23 s (bands at 87 k-points) on 4 vCPUs (Intel Xeon).", "Together these used 11 vCPU-minutes."]}}